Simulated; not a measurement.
{"formula": "Fe3Ir", "space_group": "P4/mmm", "property": "relaxed structure and formation energy", "method": {"name": "r²SCAN", "program": "dft", "known_error": "On magnetic metals in our tests, it missed measured formation enthalpies by 0.08 eV per atom and volumes by 2% on average. Its competing phases and elements may have used one too. Put on one zero, their energies agreed within 0.13 meV per atom in nine of ten, but about one magnetic run in fifty ended in another state."}, "notes": ["A learned potential took the relaxation's first steps, and DFT finished it. No distortion of lower symmetry was looked for, except any that an order of spins or orbitals brings, so the crystal may be unstable against one.", "The values with spin–orbit coupling rest on a further run, with no atom moved and the spins started along c. All the others leave it out.", "The hull is built from a list of measured and predicted phases of these elements, in the same method. Most of those were relaxed by a learned potential and then loosely by DFT, which in a few left the potential's cell as it was.", "In our tests the cohesive energies of 22 transition metals missed by 0.4 eV per atom on average, and a compound carries its elements' errors in proportion.", "The states at the Fermi level are averaged over about 0.1 eV.", "A label such as Fe1 counts that element's sites, in the structure's order.", "The formation energy is relative to ferromagnetic bcc Fe and fcc Ir.", "r²SCAN puts the magnetic metals Cr, Fe and Co too low in energy beside many of their compounds, so one that has been made can seem unstable, most of all where that element is among its competing phases. In our tests, the formation energies of CoSb, Co₂P, Zr₂Co, HfCo₂, FeGe, FeSi and Cr₃Si lay about 0.1 to 0.2 eV per atom above measured ones, but those of Pt's alloys with Cr or Fe (CrPt₃, FePt, FePt₃ and Fe₃Pt) lay about as far below.", "The magnetic orders were compared without spin–orbit coupling, which is strong on Ir, and can change which is lowest.", "r²SCAN can give a metal moments that are too large, or that the real one lacks, and can choose the wrong order."], "values": {"formation_energy_eV_per_atom": -0.164, "energy_above_hull_meV_per_atom": 0, "cohesive_energy_eV_per_atom": 5.44, "band_gap_eV": 0.0, "states_at_fermi_level_per_eV_per_atom": 0.35, "unenhanced_sommerfeld_coefficient_mJ_per_K2_per_mol_of_atoms": 0.82, "density_g_per_cm3": 11.73, "volume_Å3_per_atom": 12.74, "magnetic_order": "ferromagnetic", "kind_of_order_is_decided_in_this_method": true, "net_moment_μB_per_formula_unit": 9.54, "formation_energy_with_spin_orbit_eV_per_atom": -0.163, "band_gap_with_spin_orbit_eV": 0.0, "states_at_fermi_level_with_spin_orbit_per_eV_per_atom": 0.37, "dimensions_of_bonding": 3, "is_polar": false, "nearest_neighbours_Å": {"Fe–Fe": 2.55, "Fe–Ir": 2.55}, "neighbours": {"Fe1": "10 Fe (8 at 2.55 and 2 at 2.93 Å) and 4 Ir at 2.95 Å", "Fe2": "10 Fe (4 at 2.55, 2 at 2.93 and 4 at 2.95 Å) and 4 Ir at 2.55 Å", "Ir": "12 Fe (8 at 2.55 and 4 at 2.95 Å) and 2 Ir at 2.93 Å"}, "lowest_mixture_of_other_formulas": [{"formula": "Fe13Ir3", "space_group": "P4/mmm", "share_of_atoms": 0.8, "formation_energy_eV_per_atom": -0.133, "structure_is_by_analogy": true}, {"formula": "FeIr", "space_group": "Pm-3m", "share_of_atoms": 0.2, "formation_energy_eV_per_atom": -0.2, "structure_is_by_analogy": true}], "energy_above_that_mixture_meV_per_atom": -17}, "structure": {"cell": {"a": 4.17, "c": 2.93}, "sites": [["Fe", "1a", 0, 0, 0], ["Fe", "2e", 0, 0.5, 0.5], ["Ir", "1c", 0.5, 0.5, 0]], "relaxed_in": "r²SCAN", "before_relaxation": {"source": "a calculated one from the Alexandria database", "space_group": "P4/mmm", "cell": {"a": 4.186, "c": 2.93}, "sites": [["Fe", "1a", 0, 0, 0], ["Fe", "2e", 0, 0.5, 0.5], ["Ir", "1c", 0.5, 0.5, 0]]}}, "notes_on_the_results": {"notes": ["Another structure of this formula, one built by analogy with a form of Fe₃Rh, in space group Fm-3m, lies 7 meV per atom above the crystal.", "The relaxed crystal is itself among the listed phases, one built by analogy with a form of Fe₃Co."]}, "run_times": {"relaxation_and_ground_state": ["The learned potential PET-OMat, first guess at the structure, which DFT may not use (4 atoms): 9 s on 4 vCPUs (Intel Xeon).", "r²SCAN single point, 13 runs: from 6 s (4 atoms, 160 k-points, spin-polarised) to 27 s (8 atoms, 448 k-points, spin-polarised, light settings) on 4 vCPUs (AMD EPYC), summing to 3.1 min.", "r²SCAN single point, 3 runs (spin-polarised): from 9 s (8 atoms, 8×8×8 k-mesh, light settings) to 13 s (16 atoms, 256 k-points, light settings) on 16 vCPUs (AMD EPYC), summing to 33 s.", "r²SCAN relaxation (4 atoms, 784 k-points, spin-polarised, 5 steps): 12 s on 4 vCPUs (AMD EPYC).", "r²SCAN relaxation, 4 runs (spin-polarised): from 10 s (4 atoms, 784 k-points, 5 steps) to 17 s (4 atoms, 784 k-points, 11 steps) on 16 vCPUs (AMD EPYC), summing to 60 s.", "r²SCAN single point (4 atoms, 882 k-points, spin-polarised, light settings): 16 s on 4 vCPUs (AMD EPYC).", "r²SCAN single point with band energies (4 atoms, 3,872 k-points, bands at 375 k-points, spin-polarised): 13 s on 16 vCPUs (AMD EPYC).", "r²SCAN single point with density of states (4 atoms, 2,662 k-points, spin-polarised): 18 s on 4 vCPUs (AMD EPYC).", "r²SCAN+SOC single point with density of states (4 atoms, 2,662 k-points): 65 s on 16 vCPUs (AMD EPYC).", "Together these used 62 vCPU-minutes."]}}